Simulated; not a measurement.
{"formula": "Na4CePu3S8", "space_group": "R-3m", "property": "refractive index and optical absorption", "method": {"name": "r²SCAN by independent particles, moved to HSE06's gap, without excitons, local fields, phonons or spin–orbit coupling", "program": "dft", "known_error": "We have no test on magnets, and in our tests on 54 other crystals with direct gaps over 1.2 eV, it missed the refractive index measured below the gap by 3% on average."}, "notes": ["Spin–orbit coupling, which is left out, splits a partly filled f shell, and may change the gap and this spectrum markedly.", "The onsets share the error of HSE06's gap. We have no test on such magnets, and in our tests on four magnetic dioxides of actinides HSE06 missed the measured gap by 0.3 eV on average.", "Coordinates of k are in the reciprocal axes of the conventional cell.", "The remaining notes are on the crystal's structure and ground state.", "r²SCAN leaves the 4f electron of trivalent Ce at the Fermi level, which can make an insulator a metal. A partly filled 4f shell has several states in r²SCAN, and a calculation can end in one that is up to 0.1 eV per atom above the lowest.", "A partly filled 5f shell has several states in r²SCAN, and a calculation can end in one that is up to 0.1 eV per atom above the lowest, with another gap and another ranking of the magnetic orders.", "r²SCAN puts the filled 5f levels of plutonium too high and the empty ones too low, so the real gap may be much wider than r²SCAN's.", "r²SCAN can choose the wrong magnetic order, or give one to a crystal that really has none."], "caution": "Some of these results are doubtful; see the notes after them.", "structure": {"cell": {"a": 8.219, "c": 19.771}, "sites": [["Na", "3a", 0, 0, 0], ["Na", "9e", 0.5, 0, 0], ["Ce", "3b", 0, 0, 0.5], ["Pu", "9d", 0.5, 0, 0.5], ["S", "6c", 0, 0, 0.2429], ["S", "18h", 0.1652, 0.8348, 0.089]], "relaxed_in": "r²SCAN", "starting_structure": "a calculated one from the Alexandria database"}, "values": {"refractive_index_at_long_wavelengths": 2.22, "electronic_permittivity": 4.91, "refractive_index_at_589_nm": 2.36, "refractive_index_at_589_nm_by_polarisation": {"across c": 2.48, "along c": 2.11}, "birefringence_at_long_wavelengths": 0.256, "birefringence_at_589_nm": 0.374, "abbe_number": null, "onset_of_direct_absorption_at_1_per_μm_eV": 2.38, "onset_above_band_gap_eV": 0.02, "onset_of_direct_absorption_at_10_per_μm_eV": 3.06, "direct_absorption_at_589_nm_per_μm": 0, "efficiency_of_an_ideal_solar_cell_0.5_μm_thick_by_direct_absorption_percent": 12.7}, "ground_state": {"method": "r²SCAN", "program": "dft", "energy_above_hull_meV_per_atom": 0, "magnetic_order": "ferromagnetic", "kind_of_order_is_decided_in_this_method": false}, "notes_on_the_results": {"notes": ["Every transition is moved up by 2.01 eV, which makes the least direct gap 2.38 eV, as in HSE06. The band gap in HSE06 is 2.36 eV, and without phonons nothing is absorbed between the two. The calculated cell is nearly 4 copies of a smaller one, whose bands it folds together, so the least direct gap here may be an indirect gap of that smaller cell.", "The transition across r²SCAN's least direct gap, at the zone-boundary point k = (0, 0.5, 1) in this cell's folded zone, is forbidden or nearly so: its Kane energy 2|p|²/m is under 0.01 eV. No transition at that point up to 3.0 eV higher has a mean Kane energy of 1 eV.", "Some polarisation reaches 1 per μm at 2.38 eV, and at 2.96 eV all of them do, a spread of 0.58 eV. By axis, it is first reached at 2.38 eV across c and 2.96 eV along c. In between, the strongest absorption falls back to 0.39 per μm, at 2.88 eV.", "Up to 9 eV, the mean ε₂, smoothed by 0.1 eV, has peaks of 0.67 at 2.6 eV, 3.0 at 3.4 eV and 5.5 at 6.3 eV.", "The mean index rises by 0.1562 from 656 to 486 nm, for an Abbe number of 8.7, which doesn't count, since the crystal absorbs at or near those wavelengths.", "Sunlight (AM1.5G) offers 8.1 mA/cm² above the band gap of 2.36 eV, of which a film 500 nm thick on a mirror, with no reflection at its front, absorbs 6.7. With only the radiative loss of a perfect absorber with that gap, a film's efficiency would be 12.7%. That is as uncertain as the absorption near the edge.", "The shift exceeds the gap that it corrects, so the strength of the absorption near the edge is uncertain. Where that absorption is strong, the index is uncertain too, even at long wavelengths. In a magnet one shift for all transitions is crude, and those within an ion's own shell, which colour many such crystals, are missing. With Pu, spin–orbit coupling could lower the edge by anything from almost nothing to about 1.2 eV, and no value from this spectrum is corrected for that. If p, d or f levels of Pu form a band edge, spin–orbit coupling mixes them, which can brighten a weak or forbidden transition, though not one that parity forbids, and can shrink the spread between polarisations. r²SCAN misplaces the f levels of Ce and Pu, so the transitions from or to them are unreliable.", "The remaining notes are on the crystal's structure and ground state.", "The ground state's moments on plutonium are the spins alone, without the orbital moments that spin–orbit coupling brings. The real moments on plutonium, and their order, may be quite different, or they may vanish.", "The magnetic order is undecided, since the lowest states are too close to rank with confidence."]}, "run_times": {"this_property": ["HSE06 single point with band energies, 2 runs (16 atoms, 3×3×3 k-mesh, bands at 4 k-points, spin-polarised): 4.5 to 5.8 min each on 16 vCPUs (AMD EPYC).", "PBEsol+U single point, 6 runs (16 atoms, 9 k-points, spin-polarised): 27 s to 4.8 min each on 4 vCPUs (Intel Xeon), summing to 17 min.", "PBEsol+U search for the lowest filling of the orbitals (16 atoms, 9 k-points, spin-polarised, light settings): 1.8 min on 4 vCPUs (Intel Xeon).", "r²SCAN single point with independent-particle optics, 2 runs (16 atoms, 128 k-points, spin-polarised): 74 s (1 k-point for the optics, 69 empty bands) and 11 min (119 empty bands, k·p interpolation between the k-points) on 16 vCPUs.", "Together these used 7.4 vCPU-hours."]}}